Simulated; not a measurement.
{"formula": "VRu", "space_group": "Pmma", "property": "plasma frequency and Fermi velocity", "method": {"name": "r²SCAN", "program": "The DFT code and BoltzTraP2 26.3.1", "known_error": "In our tests on 28 metals, its plasma frequencies missed the measured ones by 13% in the median and were mostly too high, most of all in the magnets Fe and FeSn, at 1.7 and 2.6 times the measured."}, "notes": ["BoltzTraP2 interpolated the bands from 1984 irreducible k-points. The sums over the Fermi surface are at 300 K, without spin–orbit coupling. The plasma frequency is Drude's, unscreened. All electrons are taken to have one mean free path λ, which isn't calculated. Correlations that make electrons heavier are left out.", "These are the figures of the magnetic order that is given, and can change much with that order.", "The remaining notes are on the crystal's structure and ground state.", "r²SCAN can give a metal moments that are too large, or that the real one lacks, and can choose the wrong order."], "structure": {"cell": {"a": 12.892, "b": 2.906, "c": 4.302}, "sites": [["V", "2e", 0.25, 0, 0.1809], ["V", "4i", 0.0745, 0, 0.6852], ["Ru", "2f", 0.25, 0.5, 0.6779], ["Ru", "4j", 0.0933, 0.5, 0.1823]], "relaxed_in": "r²SCAN", "starting_structure": "a calculated one from the Open Quantum Materials Database"}, "values": {"plasma_frequency_eV": 2.76, "rms_fermi_velocity_1e5_m_per_s": 3.05, "resistivity_times_mean_free_path_1e-16_ohm_m2": 22.3, "lowest_plasma_frequency_eV": 1.85, "highest_plasma_frequency_eV": 3.39, "resistivity_times_mean_free_path_along_best_axis_1e-16_ohm_m2": 14.9, "resistivity_times_mean_free_path_along_worst_axis_1e-16_ohm_m2": 43.3}, "ground_state": {"method": "r²SCAN", "program": "dft", "energy_above_hull_meV_per_atom": 6, "magnetic_order": "antiferromagnetic"}, "notes_on_the_results": {"notes": ["The plasma frequency is 3.39 eV along b, 2.82 along c and 1.85 along a, with a root mean square of 2.76. On their own k-mesh, these sums have 0.42 states per eV and atom at the Fermi level.", "The resistivity times λ is 14.9 × 10⁻¹⁶ Ω m² along b, 22.4 along c and 43.3 along a, with a harmonic mean of 22.3."]}, "run_times": {"this_property": ["r²SCAN single point with band energies, 24 runs (24 atoms, 288 k-points, spin-polarised): from 73 s (bands at 54 k-points) to 4.2 min (bands at 198 k-points) on 16 vCPUs (Intel Xeon), summing to 58 min.", "BoltzTraP2, band interpolation and Boltzmann transport, 5 runs (24 atoms): from 6 s (42 bands, 54 irreducible k-points) to 35 s (44 bands, 1,984 irreducible k-points) on 4 vCPUs (AMD EPYC), summing to 68 s.", "Together these used 16 vCPU-hours."]}}